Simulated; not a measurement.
{"formula": "Rh4Ir5", "space_group": "I4/mmm", "property": "Mössbauer parameters", "of": {"nucleus": "193Ir"}, "method": {"name": "r²SCAN", "program": "dft", "known_error": "These runs use's own PAW data, which differ from the ground state's."}, "notes": ["Spin–orbit coupling is left out, which can move the gradients at and beside Ir. In our tests it moved some heavy elements' by next to nothing, and Bi's in Bi₂Se₃ by over half."], "values": {"sites": {"Ir1": {"isomer_shift_mm_per_s": 0.45, "quadrupole_splitting_mm_per_s": 0.52, "Vzz_1e21_V_per_m2": 3.38, "asymmetry": 0, "Vzz_axis": "along c"}, "Ir2": {"isomer_shift_mm_per_s": 0.4, "quadrupole_splitting_mm_per_s": -0.32, "Vzz_1e21_V_per_m2": -2.04, "asymmetry": 0.36, "Vzz_axis": "at right angles to c (towards a neighbouring Ir)"}}, "mean_isomer_shift_mm_per_s": 0.41}, "structure": {"cell": {"a": 8.108, "c": 3.826}, "sites": [["Rh", "8h", 0.3338, 0.3338, 0], ["Ir", "2a", 0, 0, 0], ["Ir", "8i", 0.335, 0, 0]], "relaxed_in": "r²SCAN", "starting_structure": "a calculated one from the Open Quantum Materials Database"}, "ground_state": {"method": "r²SCAN", "program": "dft", "energy_above_hull_meV_per_atom": 0, "magnetic_order": "none"}, "notes_on_the_results": {"notes": ["The parameters are for atoms at rest. Velocities are for the γ ray of 73 keV. The splitting has the sign of eQVzz, for the ground level's tabulated quadrupole moment Q of +751 mb (Stone, IAEA, INDC(NDS)-0833, 2021). A site's number counts its element's sites in the structure's order.", "By Löwdin's projections in the DFT code, Ir1's d orbitals hold 7.82 electrons, and dxy + dx²−y² − (dxz + dyz)/2 − dz² is 0.00, with z along the axis of Vzz; Ir2's d orbitals hold 7.83 electrons, and dxy + dx²−y² − (dxz + dyz)/2 − dz² is +0.01, with z along the axis of Vzz. These counts move charge from anions to cations, so they compare only between sites with like neighbours, and to about 0.03 electron. A positive imbalance makes Vzz more positive, but uneven p orbitals, which aren't counted, often outweigh it.", "The isomer shift is against Ir metal, from the density at the nucleus by a straight line that is fitted to the measured shifts of 7 sites. So few sites make the known error itself unsure, and five of them are complex ions, which we calculated in salts of our own choice."]}, "run_times": {"this_property": ["r²SCAN single point with electric field gradients (9 atoms, 3,000 k-points): 89 s on 4 vCPUs (Intel Xeon).", "r²SCAN single point with electric field gradients on a coarser k-mesh as a check (9 atoms, 1,536 k-points): 34 s on 4 vCPUs (Intel Xeon).", "r²SCAN single point (9 atoms, 648 k-points): 20 s on 4 vCPUs (AMD EPYC).", "Together these used 9.5 vCPU-minutes."]}}